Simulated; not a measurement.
{"formula": "K4Au8Ga", "space_group": "C2/m", "property": "plasma frequency and Fermi velocity", "method": {"name": "r²SCAN", "program": "The DFT code and BoltzTraP2 26.3.1", "known_error": "In our tests on 28 metals, its plasma frequencies missed the measured ones by 13% in the median and were mostly too high, most of all in the magnets Fe and FeSn, at 1.7 and 2.6 times the measured."}, "notes": ["BoltzTraP2 interpolated the bands from 706 irreducible k-points. The sums over the Fermi surface are at 300 K, without spin–orbit coupling. The plasma frequency is Drude's, unscreened. All electrons are taken to have one mean free path λ, which isn't calculated. Correlations that make electrons heavier are left out."], "values": {"plasma_frequency_eV": 2.8, "rms_fermi_velocity_1e5_m_per_s": 5.76, "resistivity_times_mean_free_path_1e-16_ohm_m2": 39.1, "lowest_plasma_frequency_eV": 1.76, "highest_plasma_frequency_eV": 4.07, "resistivity_times_mean_free_path_along_best_axis_1e-16_ohm_m2": 21.2, "resistivity_times_mean_free_path_along_worst_axis_1e-16_ohm_m2": 74.7}, "structure": {"cell": {"a": 21.019, "b": 5.691, "c": 11.018, "beta": 97.21}, "sites": [["K", "4i", 0.0144, 0, 0.3343], ["K", "4i", 0.2159, 0, 0.398], ["K", "4i", 0.2756, 0, 0.0928], ["K", "4i", 0.4533, 0, 0.1575], ["Au", "2a", 0, 0, 0], ["Au", "2d", 0, 0.5, 0.5], ["Au", "4i", 0.1243, 0, 0.9262], ["Au", "4i", 0.2908, 0, 0.7676], ["Au", "4i", 0.4008, 0, 0.6481], ["Au", "8j", 0.1023, 0.2501, 0.1321], ["Au", "8j", 0.1175, 0.2621, 0.5786], ["Ga", "4i", 0.1739, 0, 0.7363]], "relaxed_in": "r²SCAN", "starting_structure": "a calculated one from the Materials Project"}, "ground_state": {"method": "r²SCAN", "program": "dft", "energy_above_hull_meV_per_atom": 0, "magnetic_order": "none"}, "notes_on_the_results": {"notes": ["The plasma frequency is 4.07 eV along b, 1.99 at 18° from the normal to the ab plane and 1.76 at 18° from a, with a root mean square of 2.80. On their own k-mesh, these sums have 0.23 states per eV and atom at the Fermi level.", "The resistivity times λ is 21.2 × 10⁻¹⁶ Ω m² along b, 61.9 at 7° from the normal to the ab plane and 74.7 at 7° from a, with a harmonic mean of 39.1."]}, "run_times": {"this_property": ["r²SCAN single point with band energies, 8 runs (26 atoms, 80 k-points): from 29 s (bands at 42 k-points) to 4.7 min (bands at 320 k-points) on 16 vCPUs, summing to 17 min.", "BoltzTraP2, band interpolation and Boltzmann transport, 4 runs (26 atoms, 7 bands): from 2 s (42 irreducible k-points) to 4 s (706 irreducible k-points) on 4 vCPUs (AMD EPYC), summing to 11 s.", "Together these used 4.5 vCPU-hours."]}}